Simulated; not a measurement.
{"formula": "La2RhPt3Ga4", "space_group": "P-4m2", "property": "optical response and colour of a metal", "method": {"name": "r²SCAN", "program": "dft", "known_error": "In our tests on 21 metals, its reflectance near 633 nm missed the measured one by 4 percentage points in the median, but by 19 to 28 in copper, TiN and AuAl₂, and in an earlier test by 38 in VN."}, "notes": ["The spectrum is that of independent particles, without local fields or spin–orbit coupling. The free electrons' damping isn't calculated, but taken as 0.1 eV. The transitions between bands are smeared by 0.1 eV, and their lifetimes, which would smooth peaks and dips, are left out.", "A reflectance is a flat surface's at normal incidence, and the colour is that of its mirror reflection in daylight. They and ε are means over polarisations. The film is free-standing and has that mean ε, and the sunlight is AM1.5G. The sphere is far smaller than the wavelength, and a value for a range is a mean over photon energy.", "r²SCAN misplaces the f levels of La, so the transitions from or to them are unreliable.", "The lowest plasmon is taken as the first energy at which ε₁ rises through zero with an ε₂ under 2, or under 5 if that zero is sharp. The strongest peak of energy loss can lie far higher. Over 8 eV ε₁ often grazes zero, so the plasmon can be many eV wide, and another zero could have counted. Its energy hasn't been tested against measurement."], "structure": {"cell": {"a": 4.31, "c": 10.372}, "sites": [["La", "2g", 0, 0.5, 0.2505], ["Rh", "1a", 0, 0, 0], ["Pt", "1b", 0.5, 0.5, 0], ["Pt", "2g", 0, 0.5, 0.6327], ["Ga", "1c", 0.5, 0.5, 0.5], ["Ga", "1d", 0, 0, 0.5], ["Ga", "2g", 0, 0.5, 0.875]], "relaxed_in": "r²SCAN", "starting_structure": "a calculated one from the Alexandria database"}, "values": {"unscreened_plasma_energy_of_free_electrons_eV": 4.03, "least_unscreened_plasma_energy_over_polarisations_eV": 2.78, "polarisation_of_plasmon_and_onset": "across c", "lowest_plasmon_eV": 13.46, "interband_onset_eV": null, "reflectance_percent": {"450 nm": 49, "550 nm": 51, "633 nm": 54, "650 nm": 55}, "permittivity_at_633_nm": {"ε1": -3.3, "ε2": 14}, "interband_ε2": {"0.5 eV": 60, "0.75 eV": 58, "1 eV": 45, "1.25 eV": 29, "1.5 eV": 20, "2 eV": 14, "3 eV": 9.6, "5 eV": 7.8}, "plasmonic_quality_−ε1/ε2_at_633_nm": 0.23, "colour_CIELAB": {"L*": 77, "a*": 0, "b*": 3, "C*": 3}, "sunlight_absorbed_by_an_opaque_piece_percent": 40, "daylight_through_a_10_nm_film_percent": 30, "width_of_hyperbolic_range_eV": 0.0, "absorption_of_a_small_sphere_in_water_um2_per_um3": {"400 to 700 nm": 21, "700 to 1350 nm": 5.5}, "mean_interband_ε2_from_800_to_2500_nm": 41}, "ground_state": {"method": "r²SCAN", "program": "dft", "energy_above_hull_meV_per_atom": 0, "magnetic_order": "none"}, "notes_on_the_results": {"notes": ["The free electrons' plasma energy is 4.03 eV (4.5 across c and 2.8 along c). The plasmon is given for light polarised across c, where the crystal conducts best. That polarisation's ε₁ first rises through zero at 2.13 eV, but with an ε₂ of 15 that is too damped to count as a plasmon. The lowest zero that is sharp, or has little loss, is the plasmon at 13.46 eV.", "For light polarised across c, the ε₂ of the transitions between bands is already over 1 at 0.3 eV, the lowest energy that is looked at, so no onset is given. A clear window, in which it stays under 1 just above the plasmon, is looked for only where the plasmon lies under 5 eV.", "At 633 nm, depending on the polarisation, it reflects 52% across c and 57% along c, a contrast of 5 points.", "The absorption of a small sphere of it in water has no strong, clear peak between 0.5 and 5 eV, but rises to 62 μm² per μm³ by 5 eV. The sphere's plasmon needs ε₁ near −3.5 and a small ε₂.", "From 5.35 eV to 7.03 eV, ε₁ is negative for one polarisation and positive for another, and that is the widest of several such stretches. But to count as hyperbolic it has to be larger in size than ε₂ in both, and no such range is 0.05 eV wide. Within that stretch it comes nearest at 6.24 eV, where ε is 0.79 + 5.7i across c and −1.6 + 4.9i along c."]}, "run_times": {"this_property": ["r²SCAN single point with independent-particle optics (10 atoms, 294 k-points, 147-point k-mesh for the optics, 176 bands, k·p interpolation between the k-points): 1.7 min on 4 vCPUs (AMD EPYC)."]}}